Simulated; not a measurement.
{"formula": "Nb6MnRu5", "space_group": "Immm", "property": "Mössbauer parameters", "of": {"nucleus": "99Ru"}, "method": {"name": "r²SCAN", "program": "dft", "known_error": "In our tests its isomer shifts missed 11 measured ones by 0.06 mm/s on average, of a range of 1.9."}, "notes": ["The parameters are for atoms at rest. Velocities are for the γ ray of 89.4 keV. The coupling is eQVzz, for the excited level's tabulated quadrupole moment Q of +231 mb (Stone, IAEA, INDC(NDS)-0833, 2021). A site's number counts its element's sites in the structure's order.", "The hyperfine field rests on the calculated magnetic order, leaves out its orbital and dipolar parts, which can be as large, and isn't given as a value. In our tests on two oxides, with parallel spins, it was 0.9 and 2.9 times the measured one.", "The isomer shift is against Ru metal, from the density at the nucleus by a straight line that is fitted to the measured shifts of 11 sites. Four of those are complex ions, which we calculated in salts of our own choice. We haven't compared this nucleus's calculated couplings with measured ones.", "The gradients are those of the magnetic state, whose order, uneven filling of the orbitals or slight distortion can give a site a gradient or an asymmetry that the structure's symmetry forbids.", "Where the asymmetry is near 1, the signs and Vzz's axis say little.", "The remaining notes are on the crystal's structure and ground state.", "r²SCAN can give a metal moments that are too large, or that the real one lacks, and can choose the wrong order."], "values": {"sites": {"Ru1": {"isomer_shift_mm_per_s": 0.09, "quadrupole_coupling_mm_per_s": -0.29, "Vzz_1e21_V_per_m2": -3.76, "asymmetry": 0.2, "Vzz_axis": "along b", "contact_hyperfine_field_T": null}, "Ru2": {"isomer_shift_mm_per_s": 0.09, "quadrupole_coupling_mm_per_s": 0.2, "Vzz_1e21_V_per_m2": 2.53, "asymmetry": 0.94, "Vzz_axis": "along b", "contact_hyperfine_field_T": null}, "Ru3": {"isomer_shift_mm_per_s": 0.0, "quadrupole_coupling_mm_per_s": -0.04, "Vzz_1e21_V_per_m2": -0.47, "asymmetry": 0.6, "Vzz_axis": "along c", "contact_hyperfine_field_T": null}}, "mean_isomer_shift_mm_per_s": 0.05}, "structure": {"cell": {"a": 4.448, "b": 6.249, "c": 13.509}, "sites": [["Nb", "4g", 0, 0.2407, 0], ["Nb", "8l", 0, 0.2559, 0.3381], ["Mn", "2b", 0, 0.5, 0.5], ["Ru", "2c", 0.5, 0.5, 0], ["Ru", "4i", 0, 0, 0.1759], ["Ru", "4j", 0.5, 0, 0.3335]], "relaxed_in": "r²SCAN", "starting_structure": "a calculated one from the Alexandria database"}, "ground_state": {"method": "r²SCAN", "program": "dft", "energy_above_hull_meV_per_atom": 93, "magnetic_order": "antiferromagnetic"}, "notes_on_the_results": {"notes": ["At Ru1 the calculation gives a contact hyperfine field of size 0.1 T.", "At Ru2 the calculation gives a contact hyperfine field of size 3.5 T.", "At Ru3, a coarser mesh of k-points changes the quadrupole coupling by 0.01 mm/s.", "At Ru3 the calculation gives a contact hyperfine field of size 2.2 T.", "By Löwdin's projections, Ru1's d orbitals hold 7.30 electrons, and dxy + dx²−y² − (dxz + dyz)/2 − dz² is −0.02, with z along the axis of Vzz; Ru2's d orbitals hold 7.29 electrons, and dxy + dx²−y² − (dxz + dyz)/2 − dz² is +0.01, with z along the axis of Vzz; Ru3's d orbitals hold 7.31 electrons, and dxy + dx²−y² − (dxz + dyz)/2 − dz² is 0.00, with z along the axis of Vzz. These counts move charge from anions to cations, so they compare only between sites with like neighbours, and to about 0.03 electron. A positive imbalance makes Vzz more positive, but uneven p orbitals, which aren't counted, often outweigh it."]}, "run_times": {"this_property": ["r²SCAN single point with electric field gradients, 2 runs (24 atoms, spin-polarised): 44 s (252 k-points) and 72 s (504 k-points) on 16 vCPUs (AMD EPYC).", "r²SCAN single point (24 atoms, 240 k-points, spin-polarised): 2.6 min on 16 vCPUs (Intel Xeon).", "Together these used 72 vCPU-minutes."]}}